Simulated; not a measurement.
{"formula": "YZrCo2", "space_group": "Amm2", "property": "magnetic ordering temperature, exchange couplings and magnons", "method": {"name": "r²SCAN linear response, with a classical Monte Carlo", "program": "The DFT code and UppASD 6.0.2"}, "notes": ["The spins are turned slightly, with all the electrons free to relax, and the energy is mapped on E = −Σ J e·e over pairs of unit vectors, so a positive J favours parallel spins.", "The model leaves out anisotropy, which can hold a collinear order against a small gain.", "The Curie–Weiss temperature is much rougher than an ordering temperature, and can have the wrong sign where couplings compete.", "A coupling's neighbours are the number of such pairs that an atom of its first site has, on average.", "An element's sites are numbered as they come in the structure.", "The remaining notes are on the crystal's structure and ground state.", "r²SCAN puts the magnetic metals Cr, Fe and Co too low in energy beside many of their compounds, so one that has been made can seem unstable, most of all where that element is among its competing phases.", "r²SCAN can give a metal moments that are too large, or that the real one lacks, and can choose the wrong order."], "caution": "Some of these results are doubtful; see the notes after them.", "structure": {"cell": {"a": 3.663, "b": 3.727, "c": 10.966}, "sites": [["Y", "2a", 0, 0, 0], ["Zr", "2b", 0.5, 0, 0.2823], ["Co", "2a", 0, 0, 0.727], ["Co", "2b", 0.5, 0, 0.5978]], "relaxed_in": "r²SCAN", "starting_structure": "a calculated one from the Alexandria database"}, "values": {"neel_temperature_K": null, "mean_field_temperature_K": null, "curie_weiss_temperature_K": 401, "model_keeps_the_order": false, "magnon_bandwidth_meV": null, "mean_spins_by_hirshfeld_partitioning_μB": {"Co1": 1.11, "Co2": 1.1}, "chief_couplings": [{"pair": "Co1–Co2", "distance_Å": 2.31, "neighbours": 2, "spins": "parallel", "J_meV": 49.1}, {"pair": "Co1–Co2", "distance_Å": 4.39, "neighbours": 4, "spins": "opposed", "J_meV": -2.6}, {"pair": "Co1–Co2", "distance_Å": 5.67, "neighbours": 2, "spins": "parallel", "J_meV": 9.3}, {"pair": "Co1–Co1", "distance_Å": 3.66, "neighbours": 2, "spins": "parallel", "J_meV": 4.6}, {"pair": "Co1–Co1", "distance_Å": 3.73, "neighbours": 2, "spins": "opposed", "J_meV": -6.3}, {"pair": "Co1–Co1", "distance_Å": 5.23, "neighbours": 4, "spins": "opposed", "J_meV": -4.2}, {"pair": "Co1–Co1", "distance_Å": 5.79, "neighbours": 2, "spins": "opposed", "J_meV": 2.0}, {"pair": "Co1–Co1", "distance_Å": 5.79, "neighbours": 2, "spins": "parallel", "J_meV": 1.5}, {"pair": "Co2–Co2", "distance_Å": 3.66, "neighbours": 2, "spins": "parallel", "J_meV": 5.9}, {"pair": "Co2–Co2", "distance_Å": 3.73, "neighbours": 2, "spins": "opposed", "J_meV": 3.2}, {"pair": "Co2–Co2", "distance_Å": 7.45, "neighbours": 2, "spins": "parallel", "J_meV": -3.9}]}, "ground_state": {"method": "r²SCAN", "program": "dft", "energy_above_hull_meV_per_atom": 153, "magnetic_order": "antiferromagnetic"}, "notes_on_the_results": {"notes": ["With all its spins parallel, the crystal lies 7.4 meV per spin above this order in r²SCAN, which is far less than in the model. So its spins don't follow the model, and none of these values can be relied on.", "In this calculation it is a metal. The moment on Y (0.10 μB) counts as induced, and not as a spin. Induced moments are by Hirshfeld's partitioning. The spins of Co1 and Co2 are given the atoms' own moments, by Hirshfeld's partitioning, since the DFT code's figure for the moment that turns with each is much smaller, or of the other sign. The magnons depend on that choice, and are rough.", "All of one atom's couplings add up to: Co1 +165, Co2 +136 meV. In such a sum each counts as positive where it favours this order. The model fades them out between 12 and 24 Å, and each sum is of the faded ones, though the chief couplings are given whole. Pairs that the crystal's symmetry relates have different couplings in this order, which no Heisenberg model on a rigid lattice would give. One cause may be that the order strains the cell, so that the pairs' lengths differ from those listed by up to 0.02 Å. The couplings are therefore averaged, and then add up to: Co1 +163, Co2 +133 meV. In the model, parallel spins lie 22 meV per spin above this order, with the structure held.", "Cooled in UppASD, the model ends in a spiral or canted state, 2.3 meV per spin below this order. That gain is 3.0% of the cooled state's energy. In that state the Co1–Co2 pairs at 7.15 Å that are opposed in this order have a mean cosine of +0.75, and the Co2–Co2 pairs at 7.45 Å that are parallel in this order have a mean cosine of +0.31. That is for the averaged couplings. With those that were calculated, a small turn lowers this order's energy.", "In a classical Monte Carlo (UppASD) the cooled state orders at 299 K, against 592 K in mean field. Since that state isn't the collinear order that was calculated, neither of its temperatures is given as a value. Couplings from small turns may not hold so far from the calculated order, so they suggest only that turning some spins would lower it. In one direction its order has next to no stiffness, since its layers or chains are hardly coupled or since couplings cancel, and a lone layer or chain of such spins never quite orders. So the Monte Carlo's figure is only an estimate: the temperature at which the order spreads across the finite sample that was simulated, or across one of its layers. Whether and where the real crystal orders would depend on its anisotropy and on quantum fluctuations, which are left out.", "The response is on a k-mesh of 588 points, with a smearing of 0.1 eV.", "A metal's distant couplings converge slowly. In our test on 142 metals of up to 16 atoms, by the force theorem, a k-mesh 1.5 times as fine, with the couplings faded out by 36 Å, changed the mean-field temperature by a median 1%. It changed those stiffnesses and magnon speeds that we would give as values by a median 3%, and one in ten by over 14%, and it reversed the order's stability against small turns in 9 of the metals.", "The remaining notes are on the crystal's structure and ground state.", "Another structure of this formula, one built by analogy with a form of TmZrCo₂, in space group Fm-3m, lies 106 meV per atom below the crystal.", "In its magnetic order, a distortion strains the crystal by up to 0.4%, which is averaged out in the structure that is given."]}, "run_times": {"this_property": ["r²SCAN single point (8 atoms, 96 k-points, spin-polarised, light settings): 16 s on 4 vCPUs (Intel Xeon).", "r²SCAN single point with exchange couplings (8 atoms, 588 k-points, spin-polarised): 8.7 min on 16 vCPUs (Intel Xeon).", "UppASD, classical Heisenberg Monte Carlo temperature scan with the model's ground state (4 spins and 3,096 couplings per cell, supercells of some thousands of spins): 11 min on 4 vCPUs (AMD EPYC).", "Together these used 3.1 vCPU-hours."]}}